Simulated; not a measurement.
{"formula": "Fe3Ni12Ga", "space_group": "P4/mmm", "property": "magnetic moments under pressure", "method": {"name": "r²SCAN, from cells of slightly less and more volume with the shape and atoms relaxed, at 0 K", "program": "dft", "known_error": "In our tests of r²SCAN on three strongly magnetic metals, the net moment's fall with pressure was within 12% of the measured one in two of them, but three times too small in YFe₂, and in 29 crystals whose d ln m/d ln V was 1 or more, another meta-GGA found no magnetic order in half, and typically differed by a factor of two in the rest."}, "notes": ["The remaining notes are on the crystal's structure and ground state.", "r²SCAN can give a metal moments that are too large, or that the real one lacks, and can choose the wrong order."], "structure": {"cell": {"a": 3.521, "c": 14.065}, "sites": [["Fe", "1a", 0, 0, 0], ["Fe", "2g", 0, 0, 0.2499], ["Ni", "1c", 0.5, 0.5, 0], ["Ni", "1d", 0.5, 0.5, 0.5], ["Ni", "2h", 0.5, 0.5, 0.2488], ["Ni", "4i", 0, 0.5, 0.1245], ["Ni", "4i", 0, 0.5, 0.3722], ["Ga", "1b", 0, 0, 0.5]], "relaxed_in": "r²SCAN", "starting_structure": "a calculated one from the Alexandria database"}, "values": {"log_moment_slope_with_log_volume": 0.54, "hydrostatic_bulk_modulus_GPa": 208}, "ground_state": {"method": "r²SCAN", "program": "dft", "energy_above_hull_meV_per_atom": 0, "magnetic_order": "ferromagnetic"}, "notes_on_the_results": {"notes": ["With 2% less and more volume (steps of 0.02 in ln V), and the shape and atoms relaxed, in the same magnetic order, the pressure changes by +4.36 and −3.97 GPa, which is a bulk modulus of 208 GPa. Each 1% of volume changes a by 0.33% and c by 0.35%.", "The integral of the spin density's size, which is 1.26 μB per atom, changes by −1.10% when squeezed and by +1.07% when stretched, so d ln m/d ln V is 0.54. The net moment changes by −0.145 and +0.138 μB per formula unit."]}, "run_times": {"this_property": ["r²SCAN relaxation in a fixed cell, 5 runs (16 atoms, 512 k-points, spin-polarised): from 17 s (1 step) to 67 s (3 steps) on 16 vCPUs, summing to 3.4 min."]}}